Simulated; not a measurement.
{"material": "amorphous SiO₂/largely crystalline HfO₂ with an oxide layer of Po, at 10.9×10¹⁴ cations/cm²", "family": "thinner and thicker dipole layers between amorphous silica and largely crystalline hafnia", "design": {"dopant": "Po", "codopant": null, "share": 50, "cations": 12}, "added_cations_1e14_per_cm2": {"Po": 10.88}, "method": "Learned potentials made this structure. NEP89 quenched the two films, and PET-MAD relaxed them, and then, with every mass set to 25 u, melted the middle of the stack at 5000 K, held it at 3200 K for 4.5 ps, cooled it to 1400 K in 9 ps and then to 100 K, and relaxed it. r²SCAN at 500 eV (PAW, Γ point, dipole correction) then relaxed it for up to 12 steps, towards 0.12 eV/Å. Atoms tagged 0 stayed where the potentials put them, and those tagged 2 moved as one body. The undoped stacks' and crystalline oxides' values were calculated beforehand in the DFT code, with the same PAW files. A threshold shift is the vacuum step of a blank, which is the same stack with a layer of HfO₂, less this stack's. The blank's layer has as many cations as this one. What HSE06 adds to the blank is taken from a blank with eight. No cell was tested for whether bonds still join the silica to the hafnia.", "check_against_measurements": "At this dose the method failed its check. With La, Al and Y, mean shifts from the blank were 0.37 V off, where predicting no shift gives 0.29, though the three came out in the measured order. From the stack with no layer, which wasn't the check's zero, they were 0.20 V off. The measured values were interpolated or scaled from other doses, and the other elements and quantities are unchecked at this one. No measured shift was compared for Po.", "limits": "There is no silicon channel, gate metal or fixed charge, and the layer was put at the interface by hand. The potentials have no explicit long-range electrostatics. PET-MAD's energies favour large dipoles more than r²SCAN's do, so it probably exaggerates differences between layers. The slab's free faces can set its gap. The melt's height is fixed by an assumed volume for each oxide, which the added thickness mostly repeats.", "note": "This is one small glass. Its step scatters from glass to glass by 0.6 to 1.2 V, depending on the layer, so only the mean of many is a prediction. A state's shares are as the DFT code divides it among the atoms, and another division would give other shares.", "zero_of_the_shifts": "The blank only adds HfO₂ to HfO₂, which should shift nothing, yet its vacuum step lies 0.41 ± 0.05 V from that of the stack with no layer, for an unknown cause. So the zero of these shifts is unsure by about that much, and those from the blank were mostly more negative than the measured ones.", "threshold_shift_of_all_cells_V": {"mean": -0.994, "standard_error": 0.062, "cells": 125, "mean_from_the_stack_with_no_layer": -0.578}, "r2SCAN": {"vacuum_step_hafnia_less_silica_eV": -1.146, "slab_gap_eV": 2.647, "highest_filled_state_shares": {"Si": 0.0, "O": 0.83, "Hf": 0.01, "Po": 0.16}, "lowest_empty_state_shares": {"Si": 0.0, "O": 0.46, "Hf": 0.05, "Po": 0.48}, "threshold_shift_V": -0.308, "largest_force_left_eV_per_angstrom": 0.067, "dopants": {"Po": {"effective_coordination_number": 4.18, "oxygen_bond_angstrom": 2.122, "share_of_its_oxygens_on_Si": 0.4, "share_of_its_oxygens_on_Hf": 0.4}}, "Si_O_Si_bridges": 39, "oxygens_on_one_Si": 18, "O_O_bonds": 0}, "structure_from_the_learned_potentials": {"cell_angstrom": [10.5, 10.5, 31.0], "elements": "Si O O O O Si O Si O O O O O O O O Si O O O O Si Si O Si Si Si Si O O O O O O O O O Si O O O Si Si O O O Si O Si Si Si Si O O Si O O O O O O O Si Si O O Si Si O Si O O O O O O O Hf O O O O O O Hf Hf Hf Hf Hf Hf Hf O O Hf Hf Hf Hf Hf Hf Hf Hf Hf Hf O O O O O Hf O O O Hf O O Hf O O O O O O O O O O O O O Hf O O Hf O O O O O Hf O O O O O O O O Po O O O Po O O O O O Po O O O O Po O Po Po Po O Po O O O Po Po O Po O O O Po", "tags": "000001100110010111111111100010001000000110111110011101001001010011111110221112121112121112222121111112212212211121221112221222122211222211122112111111111111111111111111111111111111", "positions_angstrom": [[9.438, 1.567, 7.248], [3.667, 6.087, 7.407], [10.252, 8.343, 5.628], [7.912, 2.169, 7.401], [0.241, 3.894, 8.529], [2.708, 2.259, 16.006], [2.091, 3.498, 16.892], [0.986, 3.529, 7.156], [6.335, 0.138, 7.162], [3.693, 3.45, 20.297], [5.886, 9.524, 15.263], [3.45, 8.221, 8.931], [4.907, 9.695, 5.271], [1.168, 2.02, 10.748], [9.073, 8.654, 8.127], [2.604, 3.765, 12.025], [2.277, 5.308, 11.558], [9.478, 6.667, 17.416], [1.11, 5.431, 10.444], [1.643, 2.196, 14.69], [8.586, 6.083, 12.613], [5.192, 5.609, 10.535], [9.262, 9.281, 14.198], [1.961, 6.117, 12.929], [10.254, 4.987, 9.638], [6.342, 1.71, 7.518], [2.511, 9.424, 8.341], [1.383, 8.343, 5.831], [6.905, 8.257, 12.816], [2.467, 2.821, 7.278], [5.47, 8.047, 7.211], [5.261, 2.635, 6.702], [8.754, 8.182, 15.264], [9.355, 0.16, 6.467], [1.267, 4.969, 6.482], [10.402, 2.577, 6.392], [9.43, 6.233, 8.868], [3.481, 10.419, 5.682], [10.253, 1.352, 8.642], [1.762, 10.326, 9.426], [5.467, 4.089, 10.125], [2.72, 5.62, 6.161], [0.429, 7.306, 16.968], [9.272, 4.337, 10.782], [6.019, 1.764, 9.104], [5.505, 6.528, 9.258], [0.072, 9.077, 11.573], [7.583, 8.795, 5.882], [6.082, 9.27, 6.347], [5.305, 2.498, 10.334], [2.616, 2.265, 11.402], [9.192, 7.708, 9.434], [2.229, 6.995, 5.397], [10.078, 0.006, 10.939], [9.071, 9.065, 6.538], [2.196, 9.582, 5.112], [0.476, 8.897, 17.03], [1.453, 8.596, 7.437], [3.56, 4.339, 5.494], [10.333, 4.034, 13.274], [3.37, 10.364, 7.323], [0.008, 8.069, 10.318], [4.518, 7.212, 8.22], [3.714, 2.834, 6.181], [7.939, 7.677, 10.463], [3.654, 5.868, 10.937], [7.457, 7.076, 11.915], [9.037, 4.516, 12.406], [3.034, 1.187, 12.538], [0.544, 0.796, 9.906], [4.019, 9.133, 13.426], [3.457, 1.497, 5.251], [0.261, 9.916, 23.861], [3.765, 2.142, 24.07], [1.52, 1.746, 18.567], [6.177, 6.71, 14.938], [4.41, 8.945, 20.022], [7.264, 0.67, 25.45], [5.551, 6.077, 21.507], [7.26, 9.916, 23.863], [7.276, 8.59, 20.232], [7.244, 3.393, 20.516], [9.139, 3.5, 22.219], [5.512, 7.077, 25.881], [7.297, 4.933, 21.768], [3.763, 0.669, 25.449], [8.966, 2.23, 20.658], [7.113, 10.012, 21.721], [0.348, 10.431, 18.26], [2.012, 8.508, 24.346], [9.013, 3.261, 24.366], [9.011, 4.635, 25.835], [2.014, 1.82, 25.885], [9.045, 7.449, 20.584], [5.512, 8.507, 24.346], [0.288, 10.027, 21.748], [2.024, 2.148, 20.528], [5.453, 2.353, 20.496], [0.29, 3.176, 17.87], [3.763, 4.922, 21.674], [3.813, 10.025, 21.743], [7.262, 5.927, 25.46], [3.762, 5.927, 25.46], [5.485, 8.834, 22.318], [9.012, 7.076, 25.881], [5.511, 9.881, 25.813], [3.644, 5.67, 15.383], [2.01, 4.635, 25.834], [5.513, 3.259, 24.366], [0.864, 6.865, 15.428], [5.682, 2.657, 18.293], [1.586, 6.625, 17.919], [0.262, 5.926, 25.459], [10.488, 8.897, 20.016], [3.76, 4.667, 23.88], [0.263, 0.67, 25.449], [3.796, 0.977, 20.095], [8.846, 2.578, 18.554], [0.269, 3.537, 20.073], [0.261, 4.668, 23.879], [5.512, 4.635, 25.834], [7.263, 4.669, 23.88], [2.028, 8.805, 22.132], [0.262, 2.145, 24.07], [9.015, 9.88, 25.814], [2.011, 7.076, 25.879], [8.826, 10.226, 18.28], [3.762, 7.39, 24.064], [0.261, 7.39, 24.062], [9.012, 8.506, 24.346], [2.052, 6.004, 21.79], [9.06, 6.023, 22.077], [2.014, 3.259, 24.366], [9.013, 1.819, 25.888], [7.262, 7.39, 24.063], [7.264, 2.145, 24.071], [7.619, 6.068, 20.047], [0.122, 0.956, 20.306], [0.308, 4.886, 21.738], [5.515, 1.819, 25.888], [2.013, 9.882, 25.814], [1.931, 3.499, 22.191], [9.043, 8.706, 22.208], [3.758, 9.915, 23.861], [3.718, 2.157, 10.233], [5.442, 3.607, 22.228], [2.05, 0.752, 21.946], [4.019, 10.176, 18.221], [2.888, 0.712, 16.466], [7.894, 3.54, 13.063], [4.141, 2.896, 15.54], [4.594, 7.859, 15.331], [8.776, 0.71, 21.937], [6.271, 1.585, 14.463], [10.029, 3.883, 16.057], [2.214, 9.636, 18.83], [10.323, 1.441, 16.774], [6.216, 10.207, 13.359], [6.616, 3.971, 15.667], [8.169, 10.461, 13.944], [3.711, 6.036, 19.785], [0.167, 6.241, 20.152], [1.773, 5.165, 14.767], [1.6, 9.231, 12.089], [5.767, 7.135, 19.605], [2.29, 10.195, 13.741], [10.036, 2.246, 14.768], [5.548, 0.84, 21.883], [5.915, 3.311, 13.621], [7.048, 0.955, 19.827], [6.222, 6.009, 11.699], [0.05, 10.251, 14.515], [8.018, 6.252, 15.89], [5.114, 4.273, 16.989], [9.628, 8.572, 12.763], [7.548, 1.18, 17.804], [5.861, 2.074, 11.791], [6.625, 5.994, 17.46], [4.533, 8.264, 17.44], [1.999, 7.29, 19.865]]}, "structure_after_r2SCAN": {"cell_angstrom": [10.5, 10.5, 31.0], "elements": "Si O O O O Si O Si O O O O O O O O Si O O O O Si Si O Si Si Si Si O O O O O O O O O Si O O O Si Si O O O Si O Si Si Si Si O O Si O O O O O O O Si Si O O Si Si O Si O O O O O O O Hf O O O O O O Hf Hf Hf Hf Hf Hf Hf O O Hf Hf Hf Hf Hf Hf Hf Hf Hf Hf O O O O O Hf O O O Hf O O Hf O O O O O O O O O O O O O Hf O O Hf O O O O O Hf O O O O O O O O Po O O O Po O O O O O Po O O O O Po O Po Po Po O Po O O O Po Po O Po O O O Po", "tags": "000001100110010111111111100010001000000110111110011101001001010011111110221112121112121112222121111112212212211121221112221222122211222211122112111111111111111111111111111111111111", "positions_angstrom": [[9.438, 1.567, 7.248], [3.667, 6.087, 7.407], [10.252, 8.343, 5.628], [7.912, 2.169, 7.401], [0.241, 3.894, 8.529], [2.706, 2.554, 15.796], [2.062, 3.772, 16.704], [0.986, 3.529, 7.156], [6.335, 0.138, 7.162], [3.637, 3.86, 20.165], [5.967, 9.774, 15.294], [3.45, 8.221, 8.931], [4.907, 9.695, 5.271], [1.206, 2.071, 10.718], [9.073, 8.654, 8.127], [2.554, 3.854, 12.059], [2.273, 5.376, 11.503], [9.428, 6.896, 17.31], [1.102, 5.461, 10.4], [1.598, 2.429, 14.538], [8.521, 6.193, 12.588], [5.232, 5.661, 10.534], [9.278, 9.461, 14.11], [1.977, 6.296, 12.804], [10.251, 4.999, 9.612], [6.342, 1.71, 7.518], [2.511, 9.424, 8.341], [1.383, 8.343, 5.831], [6.948, 8.485, 12.724], [2.467, 2.821, 7.278], [5.47, 8.047, 7.211], [5.261, 2.635, 6.702], [8.692, 8.419, 15.196], [9.355, 0.16, 6.467], [1.267, 4.969, 6.482], [10.402, 2.577, 6.392], [9.43, 6.233, 8.868], [3.481, 10.419, 5.682], [10.253, 1.352, 8.642], [1.79, 10.348, 9.428], [5.67, 4.146, 10.265], [2.72, 5.62, 6.161], [0.364, 7.577, 16.868], [9.243, 4.397, 10.757], [6.019, 1.801, 9.103], [5.539, 6.518, 9.219], [0.116, 9.122, 11.549], [7.583, 8.795, 5.882], [6.082, 9.27, 6.347], [5.363, 2.561, 10.348], [2.641, 2.376, 11.383], [9.209, 7.717, 9.426], [2.229, 6.995, 5.397], [10.119, 0.054, 10.94], [9.071, 9.065, 6.538], [2.196, 9.582, 5.112], [0.352, 9.172, 16.939], [1.453, 8.596, 7.437], [3.56, 4.339, 5.494], [10.327, 4.223, 13.204], [3.37, 10.364, 7.323], [0.023, 8.094, 10.31], [4.518, 7.212, 8.22], [3.714, 2.834, 6.181], [7.936, 7.726, 10.422], [3.663, 5.827, 10.829], [7.42, 7.226, 11.893], [9.002, 4.642, 12.357], [3.095, 1.276, 12.482], [0.579, 0.833, 9.895], [3.959, 9.179, 13.584], [3.457, 1.497, 5.251], [0.204, 10.348, 23.732], [3.709, 2.574, 23.94], [1.496, 2.064, 18.436], [6.169, 6.973, 14.821], [4.314, 9.348, 19.958], [7.207, 1.101, 25.321], [5.495, 6.492, 21.439], [7.203, 10.347, 23.734], [7.218, 9.0, 20.128], [7.198, 3.756, 20.382], [9.11, 3.933, 22.065], [5.455, 7.508, 25.752], [7.236, 5.337, 21.627], [3.707, 1.1, 25.319], [8.947, 2.66, 20.524], [7.05, 10.425, 21.602], [0.285, 10.722, 18.161], [1.955, 8.939, 24.216], [8.956, 3.692, 24.236], [8.954, 5.066, 25.706], [1.957, 2.251, 25.756], [8.968, 7.83, 20.473], [5.456, 8.938, 24.216], [0.23, 10.426, 21.625], [1.969, 2.557, 20.41], [5.392, 2.755, 20.354], [0.271, 3.473, 17.732], [3.722, 5.341, 21.554], [3.754, 10.445, 21.643], [7.205, 6.358, 25.331], [3.705, 6.358, 25.33], [5.43, 9.252, 22.189], [8.955, 7.507, 25.752], [5.454, 10.312, 25.683], [3.578, 6.047, 15.29], [1.953, 5.066, 25.705], [5.457, 3.69, 24.237], [0.783, 7.126, 15.319], [5.604, 3.057, 18.131], [1.548, 6.959, 17.817], [0.205, 6.357, 25.329], [10.472, 9.279, 19.886], [3.704, 5.098, 23.751], [0.206, 1.101, 25.32], [3.718, 1.364, 19.96], [8.802, 2.922, 18.405], [0.242, 3.93, 19.904], [0.204, 5.099, 23.75], [5.455, 5.066, 25.705], [7.206, 5.1, 23.75], [1.968, 9.214, 21.967], [0.206, 2.576, 23.941], [8.958, 10.311, 25.684], [1.954, 7.507, 25.75], [8.757, 10.562, 18.18], [3.706, 7.822, 23.935], [0.205, 7.821, 23.933], [8.956, 8.937, 24.217], [2.007, 6.428, 21.661], [8.994, 6.457, 21.988], [1.958, 3.69, 24.236], [8.957, 2.25, 25.758], [7.205, 7.821, 23.934], [7.208, 2.576, 23.942], [7.566, 6.452, 19.926], [0.078, 1.345, 20.185], [0.257, 5.31, 21.618], [5.458, 2.25, 25.759], [1.957, 10.313, 25.685], [1.862, 3.918, 22.052], [8.999, 9.145, 22.069], [3.701, 10.346, 23.732], [3.753, 2.378, 10.218], [5.39, 4.014, 22.078], [1.991, 1.177, 21.83], [3.992, 10.591, 18.155], [2.983, 1.037, 16.287], [7.899, 3.643, 13.045], [4.074, 3.275, 15.269], [4.648, 8.146, 15.398], [8.688, 1.155, 21.771], [6.274, 1.76, 14.492], [9.978, 4.145, 15.913], [2.193, 9.938, 18.588], [10.286, 1.722, 16.654], [6.254, 10.393, 13.374], [6.579, 4.222, 15.526], [8.221, 10.676, 13.797], [3.68, 6.466, 19.669], [0.104, 6.647, 20.043], [1.761, 5.471, 14.675], [1.638, 9.297, 12.085], [5.658, 7.593, 19.535], [2.253, 10.342, 13.704], [10.028, 2.519, 14.652], [5.482, 1.261, 21.749], [5.911, 3.435, 13.572], [6.872, 1.286, 19.627], [6.132, 6.218, 11.736], [0.089, 10.392, 14.411], [7.99, 6.5, 15.78], [5.083, 4.618, 16.833], [9.659, 8.646, 12.741], [7.516, 1.511, 17.69], [5.876, 2.072, 11.799], [6.545, 6.222, 17.339], [4.735, 8.686, 17.535], [1.934, 7.69, 19.761]]}, "run_times": ["melt and quench of 2 cells with the learned potential PET-MAD, 64 runs (180 atoms): 2,282 to 5,614 s each on 4 vCPUs (AMD EPYC, Intel Xeon).", "r²SCAN relaxation, 125 runs (180 atoms): 620 to 2,383 s each on 16 vCPUs (AMD EPYC, Intel Xeon).", "HSE06 single point, 4 runs (180 atoms): 995 to 1,113 s each on 16 vCPUs (AMD EPYC)."]}